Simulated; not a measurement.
{"step": "Ir(acac)(CO)2* + O* → Ir(CH3C(O)CC(CH3)O)(CO)2* + OH*", "covered_by": "O*, 8 in the cell, or 5.0 a nm²", "abbreviations": {"acac": "acetylacetonate, C5H7O2"}, "face": "Ir(111)", "about": "Part of a network of reactions for the thermal atomic layer deposition of Ir on itself. The slab was cut from the crystal at rev-vdW-DF2's lattice (a = 3.859 Å), and is 11.1 Å thick, with its lowest 67% of atoms held. In rev-vdW-DF2's tests of this slab with Cl, CO and an adatom, a finer k-mesh than the energies' moved an energy of adsorption by up to 0.02 eV (1.0%), a wider cell (where the site was the same) by 0.05 eV (2.3%), and more held layers by 0.06 eV (2.9%), where the percentages are of those energies' mean size.", "method": "Plane-wave PAW DFT in our DFT code. rev-vdW-DF2 made the structures and vibrations, from starts that learned potentials proposed, and r²SCAN+rVV10, optB88-vdW and RPBE are single points on those structures. optB88-vdW is close kin to rev-vdW-DF2, so their agreement shows little. RPBE has no dispersion, so it binds large fragments too weakly, to the slab and to each other. A star marks what is adsorbed. Energies are electronic, with no zero-point energy unless they say so. PET-MAD ran with D3 dispersion. The slab is Ir150, with its lowest 100 atoms held, in a cell of 1.61 nm² by 30 Å, with a dipole correction. Its k-mesh is 2×2 shifted for structures and 3×3 shifted for energies, which are extrapolated from a Gaussian smearing of 0.2 eV. Each energy had a search for lower electronic states. rev-vdW-DF2's also tested for a magnet, and the other methods have spin only where it found one. In a bond or a structure the slab's atoms are marked (s) and the layer's (l), and z is from the slab's highest atom under the layer alone. Atoms count as bonded within 1.22 times the sum of their covalent radii plus 0.1 Å, and hollows of different stacking aren't told apart. Wavenumbers are with the slab held still, so by the reduced mass the stretch of a bond to one of its atoms is too low, by up to about half where that atom is much the lighter. The layer is held still too, so the stretch of a heavy atom's bond to one of its light atoms can be several times too low. The layer's copies are spectators, and whatever the equation names is added to them. Every structure has that same count, which stay whole on the slab but are arranged anew, and its energy is taken against the layer alone, as its own search arranged it, which needn't be the lowest way. What is added can squeeze the spectators into the rest of a small cell, which can cost more than on a wide face at this coverage. Only a metal atom that is added, bare or in a complex, may bond to spectators, and not if one of its ligands is their like. Any other bond to one counts as another species, and so as another step. Whether such a layer would form, or last at a process's temperature, isn't tested here. Each reactant and product is at its lowest found, in a cell of its own with the whole layer. But Ir(acac)(CO)2* was sought by landing the free molecule, so a lower form may lie behind a barrier. A path may pass through such a form, and the values still count from the given one.", "the_layer_alone_in_rev-vdW-DF2": {"copies_by_their_bonds": {"O to 3 Ir": 8}}, "search": "The learned potential PET-MAD began 18 scans and 40 guesses with the bonds half made, tried tops in 64 further arrangements of the spectators, and refined the lowest. DFT tried 3 of its lowest paths, and a lower one may exist. Moves between sites, of the spectators too, are taken to be faster than the step.", "known_errors": ["Against 15 barriers of small molecules on Ru, Rh, Ir and NiAl, derived from measurements (three are those of functionals that match molecular beams, one of them RPBE), the mean absolute error was 0.41 eV (46% of the mean size) in rev-vdW-DF2, 0.50 (55%) in r²SCAN+rVV10, 0.35 (39%) in optB88-vdW and 0.16 (18%) in RPBE. On average rev-vdW-DF2 put the 7 from the gas 0.56 eV (77%) too low, the 5 splittings on the surface 0.29 eV (31%) too low and the 3 recombinations 0.28 eV (22%) too high. In rev-vdW-DF2, 29 differences between them of over 0.2 eV (0.87 on average) were 58% off, and 86% had the right sign. So rev-vdW-DF2 missed our pass mark (0.2 eV and 25%, with differences under 50% off and 85% right in sign). RPBE met it. Trends between faces are barely tested. No measured case had a halogen, a precursor or a large ligand, or was on Mo or a silicide.", "In all 26 whole reactions that were checked against tabulated enthalpies (of metal halides, carbonyls and RuO₄), all four methods put the way from the gaseous precursor to the film too far uphill, by a mean 1.6 to 1.9 eV a molecule (47% to 57% of the mean size). Their spread doesn't show this error, and how it's shared among the steps is unknown.", "That check is of clean faces. Among spectators only two values were checked, water's binding among O on Ru and CO's barrier to burning among O on Rh (with 0.44 of a layer, against the measured 0.5), and the mean absolute error was 0.18 eV (20% of the mean size) in rev-vdW-DF2, 0.33 (37%) in r²SCAN+rVV10, 0.18 (21%) in optB88-vdW and 0.27 (30%) in RPBE. These are too few for a pass.", "A lower arrangement may exist. A fragment that is no step's reactant has seldom had such a start.", "Of 161 random states and tops on covered faces, a search twice as long from another seed found one lower by over 0.1 eV for 29 (18%), by 1.12 eV at most, and only a higher one for 25. It found one for 1 of the 2 that had none.", "In 14 random cases with no spin in the narrower cells, VASP's r²SCAN+rVV10 gave the saddles' heights over their two ends within 0.008 eV of this program's on average (1.0% of their mean size), and 0.04 eV at worst."], "outcome": "The top is a saddle that was converged on DFT's forces, with a negative curvature along its mode. DFT relaxations from its two sides gave the structures before and after it. Those could stop at 0.05 eV/Å, so either may be a shelf and no true minimum.", "top_above_the_reactants_eV": {"covered": {"rev-vdW-DF2": 1.78, "r²SCAN+rVV10": 1.78, "optB88-vdW": 1.89, "RPBE": 2.44, "range": "0.66 eV, 33% of their mean size (0.11 eV without RPBE)"}, "clean": {"rev-vdW-DF2": 1.55, "r²SCAN+rVV10": 1.58, "optB88-vdW": 1.64, "RPBE": 2.12}}, "rise_of_the_top_from_the_clean_face_eV": {"rev-vdW-DF2": 1.05, "r²SCAN+rVV10": 0.93, "optB88-vdW": 1.04, "RPBE": 1.36, "range": "0.43 eV, 39% of their mean size (0.12 eV without RPBE)", "signs": "agree"}, "rates": {"about": "By transition-state theory, at kT/h over the highest in free energy of the top and the two sides, with no tunnelling, diffusion or count of equivalent paths. Where two fragments meet, a constant is per site, and is to be multiplied by both coverages. The adsorbate's atoms vibrate harmonically on a rigid slab, with imaginary modes and those under 50 cm⁻¹ raised to that, which understates the entropy of what is loosely bound. They leave out the layer's own vibrations and the entropy of its arrangements. The products apart have no energy here, so no rise to them is counted.", "°C": [200, 300, 400], "forward": {"rev-vdW-DF2_zero_point_change_to_the_top_eV": -0.19, "rev-vdW-DF2_prefactor_over_the_top_at_300_°C_per_s": "3.8e+11", "log10_rate_constant_per_s": {"rev-vdW-DF2": [-5.4, -2.4, -0.3], "r²SCAN+rVV10": [-5.4, -2.4, -0.3], "optB88-vdW": [-6.6, -3.4, -1.1], "RPBE": [-12.4, -8.2, -5.2], "range": [7.0, 5.8, 4.9], "range_without_RPBE": [1.2, 1.0, 0.8]}}}, "in_rev-vdW-DF2": {"apart": {"Ir(acac)(CO)2*": "Ir to 3 Ir; C to 1 Ir (×2)", "O*": "O to 3 Ir", "Ir(CH3C(O)CC(CH3)O)(CO)2*": "Ir to 3 Ir; O to 1 Ir (×2); C to 1 Ir"}, "along_the_path": {"before": {"eV_against_the_top_on_the_structures_mesh": -1.28, "parting_C8–H9_Å": 1.1, "forming_H9–O20_Å": 2.57, "bonded": "Ir to 3 Ir; C to 1 Ir (×3); O to 3 Ir"}, "top": {"eV_against_the_top_on_the_structures_mesh": 0.0, "parting_C8–H9_Å": 1.51, "forming_H9–O20_Å": 1.16, "bonded": "Ir to 3 Ir; C to 1 Ir (×3); O to 2 Ir"}, "after": {"eV_against_the_top_on_the_structures_mesh": -0.34, "parting_C8–H9_Å": 2.77, "forming_H9–O20_Å": 0.98, "bonded": "Ir to 3 Ir; C to 1 Ir (×3); C to 2 Ir; O to 2 Ir"}}, "at_the_top": {"bonds_to_the_slab_Å": {"Ir1–Ir(s)": [2.54, 2.71, 2.81], "C8–Ir(s)": [2.15], "C16–Ir(s)": [1.99], "C18–Ir(s)": [1.97], "O20–Ir(s)": [2.09, 2.11]}, "own_bonds_Å": {"C2–C6": 1.5, "Ir1–O7": 2.08, "C6–O7": 1.29, "C6–C8": 1.45, "C8–C10": 1.48, "C10–C11": 1.5, "Ir1–O15": 2.08, "C10–O15": 1.29, "Ir1–C16": 2.04, "C16–O17": 1.18, "Ir1–C18": 2.08, "C18–O19": 1.18, "H9–O20": 1.16}, "bader_charge_e": -0.7, "bader_charges_e": {"Ir1": 0.74, "C2": 0.01, "C6": 0.72, "O7": -1.04, "C8": -0.28, "C10": 0.71, "C11": 0.01, "O15": -1.04, "C16": 0.83, "O17": -1.04, "C18": 0.83, "O19": -1.04, "O20": -0.87}, "work_function_eV": {"the_layer_alone": 6.11, "with_it": 5.58}, "wavenumbers_cm-1": "1052i 59 70 75 94 97 119 138 143 152 165 172 204 220 226 241 247 261 293 334 390 393 416 426 430 466 475 486 493 505 523 584 639 671 875 908 965 972 993 1000 1162 1221 1249 1282 1332 1334 1345 1354 1398 1405 1414 1418 1820 1836 2920 2931 2993 3006 3037 3059", "to_the_nearest_spectators_Å": ["H13–O(l) 2.98", "O20–O(l) 2.98", "O17–O(l) 3.01"], "structure_Å": "Ir1 0.00 0.00 2.08; C2 -0.99 4.08 3.13; H3 -1.24 4.07 4.21; H4 0.04 4.45 3.02; H5 -1.71 4.76 2.64; C6 -1.13 2.68 2.63; O7 -0.12 1.92 2.88; C8 -2.38 2.22 2.06; H9 -3.57 3.16 1.97; C10 -2.77 0.88 2.54; C11 -4.15 0.67 3.09; H12 -4.09 0.90 4.17; H13 -4.45 -0.38 3.00; H14 -4.89 1.34 2.64; O15 -1.94 -0.06 2.82; C16 2.02 0.26 2.05; O17 2.78 0.30 2.95; C18 0.20 -2.07 2.12; O19 0.19 -2.75 3.08; O20 -4.48 3.77 1.59; Ir(s) 1.80 0.37 0.08; Ir(s) -0.99 0.34 -0.23; Ir(s) 0.35 -2.01 0.15; Ir(s) -2.28 2.65 -0.04; Ir(s) -5.09 2.73 -0.11; Ir(s) -3.68 4.94 0.03; O(l) -3.70 -2.68 1.25; O(l) -3.68 6.62 1.19; O(l) 4.57 1.99 1.22"}}, "notes": ["Some of the clean face's values are from a cell of another width."], "run_times": ["a search for a fragment's layers with the learned potential PET-MAD (179 atoms): 2,130 s on 16 vCPUs (AMD EPYC).", "anneals by molecular dynamics, and relaxations with a learned potential, and not DFT (158 atoms): 141 s on one shared H100.", "relaxations with a learned potential, and not DFT (158 atoms): 1 s on one shared H100.", "rev-vdW-DF2 relaxation of a slab in our DFT code, 4 runs (158 atoms): 162 to 243 s each on 16 vCPUs (AMD EPYC).", "a run of our DFT code that needed more memory, 3 runs (158 to 178 atoms): 214 to 340 s each on 16 vCPUs (AMD EPYC).", "rev-vdW-DF2 single point on a slab in our DFT code, with a search for lower electronic states, 3 runs (158 to 178 atoms): 683 to 4,027 s each on 32 vCPUs (AMD EPYC, Intel Xeon).", "a search for a fragment's poses with the learned potential PET-MAD (169 atoms): 3,458 s on 16 vCPUs (AMD EPYC).", "a search for a step's saddles with the learned potential PET-MAD, 2 runs (170 to 178 atoms): 1,609 to 3,328 s each on 16 vCPUs (AMD EPYC).", "a search for a fragment's poses among spectators with the learned potential PET-MAD (177 atoms): 1,438 s on 16 vCPUs (AMD EPYC).", "rev-vdW-DF2 search for a saddle and its ends in our DFT code, with the learned potential PET-MAD choosing the steps (178 atoms): 5,253 s on 16 vCPUs (AMD EPYC).", "r²SCAN+rVV10 single point on a slab in our DFT code, with a search for lower electronic states, 2 runs (158 to 178 atoms): 910 to 993 s each on 16 vCPUs (AMD EPYC).", "optB88-vdW single point on a slab in our DFT code, with a search for lower electronic states, 2 runs (158 to 178 atoms): 325 to 337 s each on 16 vCPUs (AMD EPYC).", "RPBE single point on a slab in our DFT code, with a search for lower electronic states, 2 runs (158 to 178 atoms): 229 to 253 s each on 16 vCPUs (AMD EPYC).", "rev-vdW-DF2 single point on a slab in our DFT code, with a search for lower electronic states (158 atoms): 134 s on 16 vCPUs (AMD EPYC).", "rev-vdW-DF2 force constants of an adsorbate by finite differences in our DFT code, 4 runs (178 atoms): 1,659 to 2,379 s each on 16 vCPUs (AMD EPYC, Intel Xeon)."]}